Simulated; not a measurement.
{"formula": "Mn2P3O10", "space_group": "P2_1/m", "property": "refractive index and optical absorption", "method": {"name": "r²SCAN+U by independent particles, moved to HSE06's gap, without excitons, local fields, phonons or spin–orbit coupling", "program": "dft", "known_error": "We have no test on magnets, and in our tests on 54 other crystals with direct gaps over 1.2 eV, it missed the refractive index measured below the gap by 3% on average."}, "notes": ["HSE06 can hold up moments and open a false gap in a compound that is really a metal, as many with one d electron or a mixed valence are.", "The onsets share the error of HSE06's gap. In our tests on 44 magnetic insulators of 3d metals, HSE06 missed the measured gap, mostly an edge of absorption, by 0.7 eV on average, and was usually too wide.", "Coordinates of k are in the reciprocal axes of the conventional cell.", "The remaining notes are on the crystal's structure and ground state.", "In our tests on oxides, the gap in r²SCAN with a U missed measured ones by 0.5 eV on average, and was about as often too wide as too narrow.", "r²SCAN+U can choose the wrong magnetic order, or give one to a crystal that really has none."], "caution": "Some of these results are doubtful; see the notes after them.", "values": {"refractive_index_at_long_wavelengths": 3.41, "electronic_permittivity": 11.6, "refractive_index_at_589_nm": 1.66, "refractive_index_at_589_nm_by_polarisation": {"along b": 1.25, "at 19° from c": 1.68, "at 29° from a": 2.0}, "birefringence_at_long_wavelengths": 3.269, "birefringence_at_589_nm": 0.749, "abbe_number": null, "onset_of_direct_absorption_at_1_per_μm_eV": 0.55, "onset_above_band_gap_eV": 0.04, "onset_of_direct_absorption_at_10_per_μm_eV": 0.55, "direct_absorption_at_589_nm_per_μm": 5.1, "efficiency_of_an_ideal_solar_cell_0.5_μm_thick_by_direct_absorption_percent": 14.6}, "structure": {"cell": {"a": 4.711, "b": 8.505, "c": 9.026, "beta": 100.19}, "sites": [["Mn", "4f", 0.053, 0.0606, 0.3254], ["P", "2e", 0.3366, 0.25, 0.822], ["P", "2e", 0.4897, 0.25, 0.1509], ["P", "2e", 0.5984, 0.25, 0.546], ["O", "2e", 0.2904, 0.25, 0.4553], ["O", "2e", 0.5415, 0.25, 0.9796], ["O", "2e", 0.5802, 0.25, 0.7198], ["O", "2e", 0.8112, 0.25, 0.2381], ["O", "4f", 0.1671, 0.1014, 0.7999], ["O", "4f", 0.2379, 0.6005, 0.4805], ["O", "4f", 0.343, 0.1, 0.1806]], "relaxed_in": "r²SCAN+U (U = 1.7 eV on Mn)", "starting_structure": "a calculated one from the Materials Project"}, "ground_state": {"method": "r²SCAN+U", "program": "dft", "energy_above_hull_meV_per_atom": 30, "magnetic_order": "ferromagnetic", "kind_of_order_is_decided_in_this_method": false}, "notes_on_the_results": {"notes": ["Every transition is moved up by 0.39 eV, which makes the least direct gap 0.55 eV, as in HSE06. The band gap in HSE06 is 0.51 eV, and without phonons nothing is absorbed between the two.", "The transition across r²SCAN+U's least direct gap, at a point near k = (0.1, 0.48, 0.21), is weak: its Kane energy 2|p|²/m is 0.16 eV, as a mean over polarisations. Several states lie at each end, and the Kane energy is summed over those at one end. No transition at that point up to 3.0 eV higher has a mean Kane energy of 1 eV. But absorption is strong just above that gap, so the transition across the least direct gap doesn't describe the edge.", "The polarisations' onsets lie close together: their spread, from where one reaches 1 per μm to where all do, is 0.01 eV.", "Up to 8 eV, the mean ε₂, smoothed by 0.1 eV, has peaks of 27 at 0.6 eV, 1.0 at 2.3 eV and 0.50 at 3.7 eV.", "Light of 589 nm lies above the direct gap, so the index there is the real part of a complex one, which we haven't tested and which can change fast with the wavelength. The mean index rises by 0.0740 from 656 to 486 nm, for an Abbe number of 9.1, which doesn't count, since the crystal absorbs at or near those wavelengths.", "Sunlight (AM1.5G) offers 66.6 mA/cm² above the band gap of 0.51 eV, of which a film 500 nm thick on a mirror, with no reflection at its front, absorbs 64.0. With only the radiative loss of a perfect absorber with that gap, a film's efficiency would be 14.6%. That is as uncertain as the absorption near the edge.", "The shift exceeds the gap that it corrects, so the strength of the absorption near the edge is uncertain. Where that absorption is strong, the index is uncertain too, even at long wavelengths. In a magnet one shift for all transitions is crude, and those within an ion's own shell, which colour many such crystals, are missing.", "The remaining notes are on the crystal's structure and ground state.", "The magnetic order is undecided, since the lowest states are too close to rank with confidence."]}, "run_times": {"this_property": ["HSE06 single point with band energies, 5 runs (30 atoms, 20 k-points, spin-polarised): from 62 s (bands at 11 k-points) to 78 s (bands at 17 k-points) on 16 vCPUs (AMD EPYC), summing to 5.8 min.", "PBEsol+U single point, 2 runs (30 atoms, 12 k-points, spin-polarised): 11 to 12 s each on 4 vCPUs (Intel Xeon).", "PBEsol+U search for the lowest filling of the orbitals (30 atoms, 12 k-points, spin-polarised, light settings): 17 s on 4 vCPUs (Intel Xeon).", "r²SCAN+U single point with independent-particle optics (30 atoms, 120 k-points, 30-point k-mesh for the optics, 215 bands, k·p interpolation between the k-points, spin-polarised): 65 s on 16 vCPUs (AMD EPYC).", "r²SCAN+U single point with independent-particle optics (30 atoms, 120 k-points, 1 k-point for the optics, 54 empty bands, spin-polarised): 79 s on 16 vCPUs (AMD EPYC).", "Together these used 2.2 vCPU-hours."]}}